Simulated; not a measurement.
{"formula": "HfZn16", "space_group": "Cmcm", "property": "plasma frequency and Fermi velocity", "method": {"name": "r²SCAN", "program": "The DFT code and BoltzTraP2 26.3.1", "known_error": "In our tests on 28 metals, its plasma frequencies missed the measured ones by 13% in the median and were mostly too high, most of all in the magnets Fe and FeSn, at 1.7 and 2.6 times the measured."}, "notes": ["BoltzTraP2 interpolated the bands from 3453 irreducible k-points. The sums over the Fermi surface are at 300 K, without spin–orbit coupling. The plasma frequency is Drude's, unscreened. All electrons are taken to have one mean free path λ, which isn't calculated. Correlations that make electrons heavier are left out."], "structure": {"cell": {"a": 7.576, "b": 11.388, "c": 11.672}, "sites": [["Hf", "4c", 0, 0.0465, 0.25], ["Zn", "4a", 0, 0, 0], ["Zn", "4c", 0, 0.2912, 0.25], ["Zn", "8f", 0, 0.1769, 0.639], ["Zn", "8f", 0, 0.3787, 0.5322], ["Zn", "8g", 0.1637, 0.6463, 0.25], ["Zn", "16h", 0.1691, 0.1861, 0.0687], ["Zn", "16h", 0.1974, 0.4478, 0.135]], "relaxed_in": "r²SCAN", "starting_structure": "a calculated one from the Materials Project"}, "values": {"plasma_frequency_eV": 3.92, "rms_fermi_velocity_1e5_m_per_s": 6.24, "resistivity_times_mean_free_path_1e-16_ohm_m2": 21.3, "lowest_plasma_frequency_eV": 3.37, "highest_plasma_frequency_eV": 4.3, "resistivity_times_mean_free_path_along_best_axis_1e-16_ohm_m2": 17.7, "resistivity_times_mean_free_path_along_worst_axis_1e-16_ohm_m2": 29.5}, "ground_state": {"method": "r²SCAN", "program": "dft", "energy_above_hull_meV_per_atom": 6, "magnetic_order": "none"}, "notes_on_the_results": {"notes": ["The plasma frequency is 4.30 eV along a, 4.02 along c and 3.37 along b, with a root mean square of 3.92. On their own k-mesh, these sums have 0.22 states per eV and atom at the Fermi level.", "The resistivity times λ is 17.7 × 10⁻¹⁶ Ω m² along a, 19.9 along c and 29.5 along b, with a harmonic mean of 21.3."]}, "run_times": {"this_property": ["r²SCAN single point with band energies, 13 runs (34 atoms, 108 k-points): from 42 s (bands at 78 k-points) to 5.9 min (bands at 1,278 k-points) on 16 vCPUs, summing to 34 min.", "BoltzTraP2, band interpolation and Boltzmann transport, 5 runs (34 atoms): from 5 s (7 bands, 32 irreducible k-points) to 14 s (8 bands, 1,278 irreducible k-points) on 4 vCPUs (Intel Xeon), summing to 37 s.", "BoltzTraP2, band interpolation and Boltzmann transport (34 atoms, 8 bands, 3,453 irreducible k-points): 42 s on 32 vCPUs (Intel Xeon).", "Together these used 9.4 vCPU-hours."]}}